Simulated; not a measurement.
{"formula": "Ba5PdI4", "space_group": "C2/m", "property": "Bader charges", "method": {"name": "r²SCAN+rVV10, with Bader's analysis of the density", "program": "our DFT code", "known_error": "In our tests on over 100 crystals, our DFT code's and VASP's mean charges of an element differed by 0.01 e in the median, and by about 0.3 e at most, in perchlorates, where our DFT code's match a calculation with all the electrons."}, "notes": ["Sites are numbered by element in the order of the structure's list, and are given only where an element's atoms differ by 0.05 e or more.", "A Bader charge is not an oxidation state: in a salt it's usually smaller, and in an alloy it also counts how the atoms share the space.", "Our own script averages the atoms' charges, and gives any maximum of the density on a bond between two like atoms of a non-metal or metalloid to those atoms.", "Electrons between the atoms, as in an electride, count as an atom's unless the density has a maximum there.", "The values leave out spin–orbit coupling.", "The remaining notes are on the crystal's structure and ground state.", "Without a U, r²SCAN+rVV10 can turn an insulating oxide or halide with moments into a metal.", "r²SCAN+rVV10 can give a metal moments that are too large, or that the real one lacks, and can choose the wrong order."], "caution": "The crystal's structure or ground state is in some doubt; see the notes after the results.", "values": {"mean_charges_e": {"Ba": 1.19, "Pd": -2.16, "I": -0.94}, "charges_of_unlike_sites_e": {"Ba1": 1.21, "Ba2": 1.15, "Ba3": 1.21}, "mean_basin_volumes_Å3": {"Ba": 32.1, "Pd": 52.5, "I": 50.8}}, "structure": {"cell": {"a": 15.166, "b": 6.905, "c": 10.826, "beta": 132.69}, "sites": [["Ba", "2a", 0, 0, 0], ["Ba", "4i", 0.2268, 0, 0.8376], ["Ba", "4i", 0.4129, 0, 0.6551], ["Pd", "2b", 0, 0.5, 0], ["I", "4i", 0.0975, 0, 0.413], ["I", "4i", 0.3143, 0, 0.2453]], "relaxed_in": "r²SCAN+rVV10", "starting_structure": "a calculated one from the Alexandria database"}, "ground_state": {"method": "r²SCAN+rVV10", "program": "our DFT code", "energy_above_hull_meV_per_atom": 8, "magnetic_order": "antiferromagnetic"}, "notes_on_the_results": {"notes": ["The remaining notes are on the crystal's structure and ground state.", "The crystal's relaxation began in space group I4/m with 10 atoms in the primitive cell, and didn't keep that symmetry."]}, "run_times": {"this_property": ["Our DFT code, r²SCAN+rVV10 single point with Bader charges (20 atoms, 128 k-points, spin-polarised): 18 min on 32 vCPUs (Intel Xeon)."]}}